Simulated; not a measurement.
{"formula": "Y3IrIn", "space_group": "Fmmm", "property": "relaxed structure and formation energy", "method": {"name": "r²SCAN", "program": "dft", "known_error": "On alloys and other crystals with few anions or none in our tests, it missed measured formation enthalpies by 0.05 eV per atom and volumes by 1.5% on average. Its competing phases and elements may have used any of our builds. Put on one zero, their energies agreed within 0.13 meV per atom in nine of ten, but about one magnetic run in fifty ended in another state."}, "notes": ["The values with spin–orbit coupling rest on a further run, with no atom moved and the spins started along c. All the others leave it out.", "The hull is built from a list of measured and predicted phases of these elements, in the same method. Most of those were relaxed by a learned potential and then loosely by DFT, which in a few left the potential's cell as it was.", "In our tests the cohesive energies of 22 transition metals missed by 0.4 eV per atom on average, and a compound carries its elements' errors in proportion.", "The states at the Fermi level are averaged over about 0.1 eV.", "A label such as Y1 counts that element's sites, in the structure's order.", "The formation energy is relative to hcp Y (ferromagnetic in r²SCAN, unlike the real metal; the moments lower that metal by about 40 meV per Y atom), fcc Ir and tetragonal In.", "Our list of phases has no other structure of this formula, so none was compared."], "caution": "Some of these results are doubtful; see the notes after them.", "structure": {"cell": {"a": 6.526, "b": 9.626, "c": 16.372}, "sites": [["Y", "8i", 0, 0, 0.2023], ["Y", "16m", 0, 0.192, 0.3907], ["Ir", "8f", 0.25, 0.25, 0.25], ["In", "8g", 0.2082, 0, 0]], "relaxed_in": "r²SCAN", "before_relaxation": {"source": "a calculated one from the Alexandria database", "space_group": "P-1", "cell": {"a": 5.554, "b": 6.212, "c": 8.76, "alpha": 99.89, "beta": 100, "gamma": 114.14}, "sites": [["Y", "2i", 0.0491, 0.1682, 0.2895], ["Y", "2i", 0.2981, 0.4556, 0.737], ["Y", "2i", 0.301, 0.7996, 0.1029], ["Ir", "2i", 0.24, 0.2387, 0.9987], ["In", "2i", 0.3345, 0.7479, 0.4742]]}}, "values": {"formation_energy_eV_per_atom": -0.66, "energy_above_hull_meV_per_atom": 67, "cohesive_energy_eV_per_atom": 5.04, "band_gap_eV": 0.0, "states_at_fermi_level_per_eV_per_atom": 0.68, "unenhanced_sommerfeld_coefficient_mJ_per_K2_per_mol_of_atoms": 1.61, "density_g_per_cm3": 7.41, "volume_Å3_per_atom": 25.71, "magnetic_order": "ferromagnetic", "kind_of_order_is_decided_in_this_method": false, "net_moment_μB_per_formula_unit": 0.2, "formation_energy_with_spin_orbit_eV_per_atom": -0.656, "band_gap_with_spin_orbit_eV": 0.0, "states_at_fermi_level_with_spin_orbit_per_eV_per_atom": 0.71, "dimensions_of_bonding": 3, "is_polar": false, "nearest_neighbours_Å": {"In–In": 2.72, "Y–Ir": 2.88}, "neighbours": {"Y1": "4 Ir at 3.01 Å, 6 Y (2 at 3.33, 2 at 3.60 and 2 at 3.62 Å) and 2 In at 3.58 Å", "Y2": "2 Ir at 2.88 Å (69° apart), 4 In (2 at 3.20 and 2 at 3.72 Å) and 6 Y at 3.33 to 3.70 Å", "Ir": "8 Y (4 at 2.88 and 4 at 3.01 Å) and 2 Ir at 3.26 Å", "In": "1 In at 2.72 Å and 10 Y (4 at 3.20, 2 at 3.58 and 4 at 3.72 Å)"}, "lowest_mixture_of_other_formulas": [{"formula": "Y5Ir3", "space_group": "P4/ncc", "share_of_atoms": 0.494, "formation_energy_eV_per_atom": -0.832, "structure_is_from": "the Materials Project"}, {"formula": "Y3In2", "space_group": "I4/mcm", "share_of_atoms": 0.418, "formation_energy_eV_per_atom": -0.592, "structure_is_by_analogy": true}, {"formula": "Y11Ir4In9", "space_group": "Cmmm", "share_of_atoms": 0.087, "formation_energy_eV_per_atom": -0.774, "structure_is_from": "Alexandria"}], "energy_above_that_mixture_meV_per_atom": 67}, "notes_on_the_results": {"notes": ["DFT reaches this structure both by itself and after a learned potential has taken the relaxation's first steps. No distortion of lower symmetry was looked for, except any that an order of spins or orbitals brings, so the crystal may be unstable against one.", "The crystal's relaxation began in space group P-1 with 10 atoms in the primitive cell, and ended within 0.03 Å of the higher symmetry of space group Fmmm.", "The magnetic order is undecided, since the lowest states are too close to rank with confidence. DFT often gives a metal weak moments that the real one lacks, so this one's may not be real."]}, "run_times": {"relaxation_and_ground_state": ["The learned potential PET-MAD, first guess at the structure, which DFT may not use (10 atoms): 10 s on 4 vCPUs (AMD EPYC).", "r²SCAN single point, 2 runs (10 atoms, spin-polarised): 47 s (48 k-points) and 64 s (40 k-points) on 4 vCPUs (Intel Xeon).", "r²SCAN single point, 9 runs (light settings): from 8 s (10 atoms, 144 k-points) to 56 s (20 atoms, 72 k-points, spin-polarised) on 16 vCPUs (AMD EPYC), summing to 4.1 min.", "r²SCAN relaxation, 7 runs (10 atoms): from 9 s (64 k-points, 2 steps) to 1.8 min (196 k-points, spin-polarised, 7 steps) on 16 vCPUs, summing to 5.8 min.", "r²SCAN single point with band energies (10 atoms, 384 k-points, bands at 511 k-points, spin-polarised): 1.9 min on 16 vCPUs (AMD EPYC).", "r²SCAN single point with density of states (10 atoms, 75 k-points, 600-point k-mesh for the density of states, spin-polarised): 29 s on 16 vCPUs (AMD EPYC).", "r²SCAN+SOC single point with density of states (10 atoms, 75 k-points, 600-point k-mesh for the density of states): 2.3 min on 16 vCPUs (AMD EPYC).", "Together these used 4.0 vCPU-hours."]}}